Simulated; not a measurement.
{"fragment": "(CH3)3CNH2", "formula": "C4H11N", "face": "TaSi₂(10-12)", "about": "Part of a network of reactions for the thermal atomic layer deposition of TaSi2 on itself. The slab was cut from the crystal at rev-vdW-DF2's lattice (a = 4.800, c = 6.586 Å), and is 7.6 Å thick, with its lowest 52% of atoms held and Si outermost. In rev-vdW-DF2 it had the lowest surface energy of 24 endings of 6 low-index faces that aren't polar, each in its smallest cell, at chemical potentials midway between those of the film's equilibria with its two neighbouring solids. In rev-vdW-DF2's tests of this slab with Cl, CO and an adatom, a finer k-mesh than the energies' moved an energy of adsorption by up to 0.009 eV (0.6%), a wider cell (where the site was the same) by 0.01 eV (0.7%), and more held layers by 0.06 eV (3.8%), where the percentages are of those energies' mean size.", "method": "Plane-wave PAW DFT. rev-vdW-DF2 made the structures and vibrations, from starts that learned potentials proposed, and r²SCAN+rVV10, optB88-vdW and RPBE are single points on those structures. optB88-vdW is close kin to rev-vdW-DF2, so their agreement shows little, and RPBE has no dispersion, so it binds large fragments too weakly. A star marks what is adsorbed. Each fragment is alone in its cell on a clean face, where a film that grows is crowded and rough. Energies are electronic, with no zero-point energy unless they say so. The slab is Ta27Si60, with its lowest 45 atoms held, in a cell of 1.53 nm² by 25 Å, with a dipole correction. Its k-mesh is 2×2 shifted for structures and 3×3 shifted for energies, which are extrapolated from a Gaussian smearing of 0.2 eV. Each energy had a search for lower electronic states. rev-vdW-DF2's also tested for a magnet, and the other methods have spin only where it found one. Free molecules and solids were relaxed in rev-vdW-DF2 too, in cells and meshes of their own, and each method has one cutoff for them and the slab. Atoms count as bonded within 1.22 times the sum of their covalent radii plus 0.1 Å, and hollows of different stacking aren't told apart. Wavenumbers are with the slab held still, so by the reduced mass the stretch of a bond to one of its atoms is too low, by up to about half where that atom is much the lighter.", "search": "The learned potential PET-MAD relaxed 112 starts, which were made by docking it at random sites. It then tried 96 changes to the lowest. Another learned potential relaxed 144 more starts. DFT relaxed 5 of the proposed structures.", "known_errors": ["Against 9 binding energies of H, O and small molecules on Ru, Rh and Ir, derived from measurements, the mean absolute error was 0.33 eV (29% of the mean size) in rev-vdW-DF2, 0.49 (43%) in r²SCAN+rVV10, 0.33 (29%) in optB88-vdW and 0.29 (25%) in RPBE. In rev-vdW-DF2, all of them were too strong. RPBE's error is mostly that of NH₃ and two alkanes, which it binds too weakly or not at all. In rev-vdW-DF2, 7 differences between them of over 0.2 eV (0.61 on average) were 25% off, and 100% had the right sign. So rev-vdW-DF2 missed our pass mark (0.2 eV and 25%, with differences under 50% off and 85% right in sign). Trends between faces are barely tested. No measured case had a halogen, a precursor or a large ligand, or was on Mo or a compound.", "A random 75 early fragments were searched again, about three times as hard and from another seed. In rev-vdW-DF2 that found a state over 0.1 eV lower (3% of a mean formation energy) in 6 of them, by at most 0.8 eV. The larger ones among them had had about 50 to 65 starts on PET-MAD, where later ones have 112."], "adsorption_energy_eV": {"reaction": "(CH3)3CNH2(g) → (CH3)3CNH2*", "rev-vdW-DF2": -1.16, "r²SCAN+rVV10": -1.26, "optB88-vdW": -1.2, "RPBE": -0.38, "range": "0.88 eV, 88% of their mean size (0.10 eV without RPBE)", "signs": "agree"}, "formation_energy_eV": {"reaction": "4 CH4(g) + NH3(g) → (CH3)3CNH2* + 4 H2(g)", "rev-vdW-DF2": 1.44, "r²SCAN+rVV10": 1.67, "optB88-vdW": 1.4, "RPBE": 2.95, "range": "1.55 eV, 83% of their mean size (0.27 eV without RPBE)", "signs": "agree"}, "desorption": {"about": "Whole, by detailed balance with an ideal gas, assuming that every collision sticks with no barrier, on 15 sites a nm². It may react sooner. The adsorbate's atoms vibrate harmonically on a rigid slab, with imaginary modes and those under 50 cm⁻¹ raised to that, which understates the entropy of what is loosely bound.", "°C": [200, 300, 400], "rev-vdW-DF2_zero_point_change_on_adsorbing_eV": 0.07, "free_energy_of_adsorption_at_10_Pa_eV": {"rev-vdW-DF2": [0.18, 0.44, 0.7], "r²SCAN+rVV10": [0.08, 0.34, 0.6], "optB88-vdW": [0.14, 0.4, 0.66]}, "log10_rate_constant_per_s": {"rev-vdW-DF2": [5.9, 7.8, 9.2], "r²SCAN+rVV10": [4.8, 6.9, 8.4], "optB88-vdW": [5.4, 7.4, 8.8], "range": [1.1, 0.9, 0.8]}, "unbound_at_this_structure_or_too_weakly_bound_for_a_rate_in": ["RPBE"]}, "in_rev-vdW-DF2": {"bonded": "N to 1 Si", "bonds_to_the_slab_Å": {"N14–Si(s)": [2.04]}, "own_bonds_Å": {"C1–C5": 1.53, "C5–C6": 1.53, "C5–C10": 1.53, "C5–N14": 1.51}, "bader_charge_e": 0.01, "bader_charges_e": {"C1": 0.01, "C5": 0.3, "C6": 0.01, "C10": 0.02, "N14": -1.15}, "work_function_eV": {"clean": 4.94, "with_it": 3.95}, "largest_move_of_a_slab_atom_Å": 0.14, "wavenumbers_cm-1": "35 44 57 114 126 186 228 275 287 323 359 403 428 517 666 722 856 910 918 937 989 1007 1098 1111 1182 1250 1293 1356 1358 1385 1421 1425 1429 1445 1456 1459 1553 2932 2934 2939 2999 3000 3004 3016 3019 3024 3248 3331", "poses_and_their_eV_above_it_on_the_structures_mesh": [["N to 1 Si", 0.0], ["N to 1 Si", 0.07], ["N to 1 Ta", 0.37]], "structure_Å": "C1 0.00 0.00 2.88; H2 0.29 -1.03 2.62; H3 -0.62 -0.03 3.78; H4 -0.62 0.40 2.05; C5 1.23 0.87 3.13; C6 0.83 2.33 3.39; H7 0.22 2.38 4.30; H8 0.25 2.74 2.56; H9 1.72 2.96 3.54; C10 2.07 0.31 4.28; H11 2.97 0.92 4.45; H12 2.37 -0.73 4.08; H13 1.48 0.32 5.21; N14 2.09 0.85 1.88; H15 2.49 -0.09 1.74; H16 2.90 1.47 2.02; Si(s) 1.35 1.35 0.05"}, "run_times": ["a search for a fragment's poses with the learned potential PET-MAD (103 atoms): 1,218 s on 16 vCPUs (Intel Xeon).", "relaxations with a learned potential, and not DFT (103 atoms): 24 s on one shared H100.", "rev-vdW-DF2 relaxation of a slab, 6 runs (87 to 103 atoms): 36 to 1,517 s each on 16 vCPUs (AMD EPYC, Intel Xeon).", "rev-vdW-DF2 single point on a slab, with a search for lower electronic states, 3 runs (87 to 103 atoms): 24 to 347 s each on 16 vCPUs (AMD EPYC).", "r²SCAN+rVV10 single point on a slab, with a search for lower electronic states, 2 runs (87 to 103 atoms): 135 to 309 s each on 16 vCPUs (AMD EPYC).", "optB88-vdW single point on a slab, with a search for lower electronic states, 2 runs (87 to 103 atoms): 43 to 73 s each on 16 vCPUs (AMD EPYC).", "RPBE single point on a slab, with a search for lower electronic states, 2 runs (87 to 103 atoms): 48 to 191 s each on 16 vCPUs (AMD EPYC, Intel Xeon).", "rev-vdW-DF2 force constants of an adsorbate by finite differences in the DFT code, 3 runs (103 atoms): 595 to 2,930 s each on 16 vCPUs (AMD EPYC, Intel Xeon)."]}